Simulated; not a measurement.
{"title": "CH₃* + H* → CH₄(g), at two neighbouring top atoms (Ga–CH₃ and Ga–H) on otherwise H-covered GaN(0001), with one Sc atom in the nearest like top site that isn't bonded to the site", "sort": "recombinative desorption", "process": "epitaxy on GaN from the vapour, or its doping, pretreatment or contamination", "equation": "CH₃* + H* → CH₄(g)", "surface": "H-covered GaN(0001), with one Sc atom in the nearest like top site that isn't bonded to the site: the face that ends in Ga. Three top atoms in four bear H, except at the reacting site. The site is two neighbouring top atoms (Ga and Ga), of which the first bears CH₃ and the second H. In the equation, * marks a group on the surface.", "series": [{"series": "recombinative desorption, as a guest atom changes (reaction: CH₃* + H* → CH₄(g); crystal: GaN; face: (0001); cover of the other sites: H; at two neighbouring top atoms (Ga–CH₃ and Ga–H), with one top atom in four uncovered)", "what_changes": "a guest atom", "here": "with one Sc atom in the nearest like top site that isn't bonded to the site"}, {"series": "recombinative desorption, as the reaction changes (crystal: GaN; face: (0001); cover of the other sites: H; site: two neighbouring top atoms; a guest atom: with one Sc atom in the nearest like top site that isn't bonded to the site)", "what_changes": "the reaction", "here": "CH₃* + H* → CH₄(g), at two neighbouring top atoms (Ga–CH₃ and Ga–H), with one top atom in four uncovered"}], "method": {"slab": "The slab has 8 atomic layers, and was built at the bulk's r²SCAN+rVV10 lattice constants. Its lowest two layers are held, as is the underside's ending of H on three dangling bonds in four and BF₃ on the fourth. The top's reconstruction and cover were chosen, and weren't tested against others. For this record DFT relaxed all but the 45 held atoms of the slab's 129 (Ga₄₇ScB₃CH₂₀N₄₈F₉), in a periodic cell of 11.01 by 11.01 Å at 120° (1.05 nm²) that is 27.5 Å high.", "dft": "Plane-wave PAW DFT in our DFT code, with a cutoff of 570 eV (around which the plane waves fade out), a 2×2 mesh of k-points shifted from Γ by 0.5 and 0.5 of a step, Gaussian smearing of 0.02 eV and a dipole correction. Each gas is one molecule in a box, at the same cutoff. Structures were converged on r²SCAN+rVV10's own forces, to 0.03 eV/Å unless a doubt says otherwise, by our optimiser, in which a learned potential only chooses the next point. Each energy is then a single point with a search for lower electronic states, magnetic ones included. The values in HSE06-D3(BJ), rev-vdW-DF2 and RPBE are such single points on r²SCAN+rVV10's structures, and not those methods' own minima or saddles. RPBE has no dispersion term, so can put a state that dispersion binds, as it does a large adsorbed molecule, far too high.", "search": "Paths were searched with the potential PET-MAD (PET-MAD-S 1.6, learned from r²SCAN without spin), with D3(BJ) added. From 1 choice of reacting atoms it relaxed 96 poses with the bonds half made, tried to climb from 2 of them to saddles, and drove the bonds from 10 other starts, and found 10 paths, repeats included. One of the lowest paths was then tried in DFT. Each saddle has a negative curvature in DFT, and was followed down on both sides. A lower path, or another reaction altogether, may exist.", "zero_point_terms": "They are harmonic, from the vibrations of 12 atoms at and around the reacting bonds, with all the others held. Each is for r²SCAN+rVV10's own states, and needn't suit a method whose value is between others."}, "known_errors": ["This sort of step missed our check against measurements. Against 6 measured barriers to the desorption of H₂ from Si, Ge and diamond, and of HCl and HBr from Ge, with zero-point terms added and the lowest of our mechanisms for each, r²SCAN+rVV10 was off by 0.33 eV on average (15% of their mean size), and too high in 4. On the same structures the error was 0.34 eV (15%) in HSE06-D3(BJ), 0.43 eV (19%) in rev-vdW-DF2, 0.49 eV (21%) in RPBE. Of 8 differences over 0.3 eV between those cases, r²SCAN+rVV10 had the right sign in 8, and was off by 0.63 eV (39%) on average. Most of the references rest on desorption peaks with an assumed prefactor, and are uncertain by about 15%. The largest misses, on diamond, are each for one mechanism. ", "In 94 random steps of this kind, a second search with two to four times the tries found a path more than 0.1 eV lower, or one with no barrier, in 6, where barriers averaged 1.0 eV. Six slower ones hadn't ended, and neither search can find a mechanism that wasn't among its routes.", "On our structures, mostly of non-metals, VASP's single points repeated 133 of r²SCAN+rVV10's barriers to 0.008 eV on average (1% of their mean size), and 159 reaction energies to 0.012 eV (1%). A finer k-mesh moved such values by under 0.01 eV on average (under 1%), and by 0.17 eV at most.", "Energies are electronic ones, extrapolated to no smearing, with no zero-point, thermal or entropy terms and no spin–orbit coupling. They hold for this slab and coverage, and the slab's size wasn't varied for this case."], "doubts": ["Some of these results are doubtful; see the notes after them."], "reacting_bonds": {"site_and_mechanism": "the two groups join and leave", "bonds_to_form": ["C126–H125"], "bonds_to_break": ["Ga6–C126", "Ga3–H125"]}, "outcome": "One saddle was found on the path.", "values": [{"quantity": "barrier", "definition": "The energy of the saddle less that of the surface before the step.", "eV": null}, {"quantity": "reverse barrier", "definition": "The energy of the saddle less that of the path's end.", "eV": null}, {"quantity": "reaction energy"}, {"quantity": "reaction energy to the lowest product found"}, {"quantity": "reaction energy before anything leaves"}, {"quantity": "desorption energy of what leaves", "definition": "The energy of the products apart less that of the path's end. It includes the surface's relaxation afterwards, and no barrier to it was searched for.", "eV": {"r²SCAN+rVV10": 0.08, "HSE06-D3(BJ)": 0.21, "rev-vdW-DF2": 0.22, "RPBE": -0.23}, "agreement": "The slab's 3 methods with dispersion agree on the sign, and span 0.14 eV. RPBE, without dispersion, has the opposite sign to r²SCAN+rVV10.", "zero_point_term_to_add_eV": {"r²SCAN+rVV10": -0.03}}], "notes": ["No rate is given, since the barrier or the vibrations that were calculated don't support one."], "states": {"about": "All of these are r²SCAN+rVV10's, unless a key names another method. An atom's number is its place in the cell, and a bonded neighbour is any atom within about 1.3 times the sum of the covalent radii, which at a saddle can be a mere contact. Energies count from the surface before the step, with any arriving gas far away. An imaginary wavenumber is from DFT's curvature along a direction that the optimiser's model gave, so its size is a lower limit. Stiff vibrations are the harmonic ones above 1300 cm⁻¹, of the atoms around the reacting bonds alone. Atoms' moments are Hirshfeld's. A slab's gap and edges are those of the whole thin slab at its k-points, surface states and underside included, so they aren't the material's own. Those points omit Γ, so they can overstate even the slab's gap, and serve only to compare states. Where a molecule has no bound empty level, its LUMO is a state of its box. The dipole is the whole cell's, and is positive where its positive end is on top.", "in_order": [{"state": "the surface before the step", "is": "a minimum", "energy_eV": 0.0, "lengths_Å": {"C126–H125": 3.33, "Ga6–C126": 1.98, "Ga3–H125": 1.55}, "stiff_vibrations_per_cm": [1418, 1449, 1971, 2967, 3064, 3115], "bonded_neighbours_Å": {"Ga3": "H125 1.55, N15 1.96, N17 1.97, N13 1.99", "Ga6": "N17 1.94, N20 1.98, N16 2.00, C126 1.98", "H125": "Ga3 1.55", "C126": "H127 1.09, H128 1.09, H129 1.10, Ga6 1.98"}, "bader_charges_e": {"Ga3": 1.49, "Ga6": 1.55, "H125": -0.38, "C126": -0.41}, "gap_eV": {"r²SCAN+rVV10": 3.26, "HSE06-D3(BJ)": 4.14}, "band_edges_from_the_vacuum_eV": {"r²SCAN+rVV10": {"highest_filled": -6.61, "lowest_empty": -3.36}, "HSE06-D3(BJ)": {"highest_filled": -7.13, "lowest_empty": -3.0}}, "dipole_e_Å": 0.98}, {"state": "the path's start", "is": "a minimum", "energy_eV": 0.0, "lengths_Å": {"C126–H125": 3.33, "Ga6–C126": 1.97, "Ga3–H125": 1.55}}, {"state": "the saddle", "is": "a saddle", "energy_eV": 3.59, "lengths_Å": {"C126–H125": 1.35, "Ga6–C126": 2.18, "Ga3–H125": 1.97}, "angles_deg": {"Ga6–C126–H125": 70, "Ga3–H125–C126": 168}, "imaginary_wavenumber_per_cm": 1062, "stiff_vibrations_per_cm": [1418, 1448, 1467, 2844, 3070, 3147], "bonded_neighbours_Å": {"Ga3": "H125 1.97, N17 2.09, N13 2.09, N15 2.09", "Ga6": "N17 1.89, N16 1.94, N20 1.96, C126 2.18", "H125": "C126 1.35, Ga3 1.97", "C126": "H128 1.09, H127 1.09, H129 1.11, H125 1.35, Ga6 2.18"}, "bader_charges_e": {"Ga3": 0.85, "Ga6": 1.62, "H125": 0.08, "C126": -0.44}, "gap_eV": {"r²SCAN+rVV10": 1.37, "HSE06-D3(BJ)": 1.93}, "dipole_e_Å": 0.72, "other_bonds_since_the_reactants": "Sc4–H119 formed, and Ga5–H119 parted"}, {"state": "the path's end", "is": "a minimum", "energy_eV": 3.08, "lengths_Å": {"C126–H125": 1.1, "Ga6–C126": 2.78, "Ga3–H125": 2.75}, "stiff_vibrations_per_cm": [1309, 1362, 1529, 1545, 2922, 3043, 3105, 3168], "bonded_neighbours_Å": {"Ga3": "N15 2.15, N13 2.16, N17 2.18", "Ga6": "N17 1.85, N16 1.89, N20 1.91", "H125": "C126 1.10", "C126": "H128 1.09, H127 1.09, H129 1.10, H125 1.10"}, "bader_charges_e": {"Ga3": 0.66, "Ga6": 1.62, "H125": -0.01, "C126": -0.08}, "gap_eV": {"r²SCAN+rVV10": 1.11, "HSE06-D3(BJ)": 1.64}, "dipole_e_Å": 0.67, "other_bonds_since_the_reactants": "Sc4–H119 formed, and Ga5–H119 parted"}, {"state": "the surface after the step", "is": "a minimum", "bonded_neighbours_Å": {"Ga3": "N17 1.97, N13 1.99, N15 2.00", "Ga6": "N17 1.96, N16 1.99, N20 2.01"}, "bader_charges_e": {"Ga3": 1.13, "Ga6": 1.11}, "moments_muB": {"cell": 0.0, "Ga3": -0.52, "Ga6": 0.5}, "gap_eV": {"r²SCAN+rVV10": 1.31, "HSE06-D3(BJ)": 1.81}, "band_edges_from_the_vacuum_eV": {"r²SCAN+rVV10": {"highest_filled": -5.51, "lowest_empty": -4.2}, "HSE06-D3(BJ)": {"highest_filled": -5.69, "lowest_empty": -3.87}}, "dipole_e_Å": 0.52, "other_bonds_since_the_reactants": "Sc4–H119 formed, and Ga5–H119 parted"}, {"state": "the leaving gas", "is": "a molecule of CH₄", "lengths_Å": {"C126–H125": 1.09}, "bonded_neighbours_Å": {"H125": "C126 1.09", "C126": "H128 1.09, H129 1.09, H125 1.09, H127 1.09"}, "bader_charges_e": {"H125": 0.0, "C126": 0.02}, "homo_lumo_gap_eV": {"r²SCAN+rVV10": 9.74, "HSE06-D3(BJ)": 10.18}}]}, "structures": {"about": "Positions in Å of the reacting groups and the atoms that hold them, with the vacuum along +z. The slab is periodic in its plane, so two bonded atoms may be printed a cell apart. The minima and saddles are r²SCAN+rVV10's.", "the path's start": "Ga3 0.90 1.61 16.50; Ga6 3.64 3.18 16.52; N13 1.80 -0.01 15.75; N15 -0.91 1.59 15.75; N16 4.59 1.58 15.78; N17 1.84 3.18 15.79; N20 4.59 4.75 15.76; H125 0.91 1.55 18.05; C126 3.88 3.01 18.47; H127 3.75 3.96 18.99; H128 3.14 2.31 18.88; H129 4.87 2.65 18.77", "the saddle": "Ga3 0.98 1.63 16.76; Ga6 3.55 3.17 16.37; N13 1.78 -0.02 15.75; N15 -0.88 1.56 15.80; N16 4.52 1.60 15.78; N17 1.79 3.23 15.69; N20 4.59 4.73 15.80; H125 2.39 2.33 17.94; C126 3.40 2.99 18.54; H127 2.71 3.57 19.16; H128 3.79 2.13 19.07; H129 4.29 3.64 18.43", "the path's end": "Ga3 0.90 1.58 16.90; Ga6 3.59 3.19 16.17; N13 1.78 -0.03 15.76; N15 -0.93 1.55 15.77; N16 4.53 1.60 15.79; N17 1.79 3.22 15.76; N20 4.61 4.76 15.78; H125 2.89 2.75 18.40; C126 3.63 3.35 18.95; H127 3.06 4.04 19.57; H128 4.24 2.68 19.53; H129 4.31 3.95 18.33"}, "notes_on_the_results": {"doubts": ["As relaxed, the surface differs from the surface as it was built and described: it has gained 1 Ga–H bond and has lost 1 Sc–H bond.", "As the surface before the step was relaxed, Ga5–H119 formed, and Sc4–H119 parted, so it may differ from its description."]}, "run_times": ["relaxations with the learned potential PET-MAD and D3(BJ) (129 atoms): 37 s on 8 vCPUs (AMD EPYC).", "search for the step's paths with the learned potential PET-MAD and D3(BJ) (129 atoms): 1,675 s on 16 vCPUs (Intel Xeon).", "r²SCAN+rVV10 relaxation in our DFT code, with the learned potential PET-MAD choosing the steps, 5 runs (124 to 129 atoms): 95 to 822 s each on 16 vCPUs (AMD EPYC, AMD EPYC 9755, Intel Xeon).", "r²SCAN+rVV10 single point in our DFT code, with a search for lower electronic states, 9 runs (124 to 129 atoms): 153 to 1,130 s each on 16 vCPUs (AMD EPYC, Intel Xeon).", "r²SCAN+rVV10 search for saddles and their ends in our DFT code, with the learned potential PET-MAD choosing the steps (129 atoms): 5,676 s on 16 vCPUs (Intel Xeon).", "r²SCAN+rVV10 relaxation of a molecule in our DFT code, with the learned potential PET-MAD choosing the steps (5 atoms): 16 s on 8 vCPUs (AMD EPYC).", "r²SCAN+rVV10 single point of a molecule in our DFT code, with a search for lower electronic states (5 atoms): 61 s on 8 vCPUs (Intel Xeon).", "rev-vdW-DF2 single point in our DFT code, with a search for lower electronic states, 2 runs (124 to 129 atoms): 149 to 659 s each on 16 vCPUs (AMD EPYC, Intel Xeon).", "RPBE single point in our DFT code, with a search for lower electronic states, 2 runs (124 to 129 atoms): 96 to 230 s each on 16 vCPUs (AMD EPYC, Intel Xeon).", "HSE06-D3(BJ) single point in our DFT code, with a search for lower electronic states (124 atoms): 29 s on one H100.", "ωB97M-V single point in our DFT code, with a search for lower electronic states (124 atoms): 67 s on one H100.", "rev-vdW-DF2 single point of a molecule in our DFT code, with a search for lower electronic states (5 atoms): 34 s on 8 vCPUs (Intel Xeon).", "RPBE single point of a molecule in our DFT code, with a search for lower electronic states (5 atoms): 19 s on 8 vCPUs (Intel Xeon).", "HSE06-D3(BJ) single point of a molecule in our DFT code, with a search for lower electronic states (5 atoms): 37 s on 8 vCPUs (Intel Xeon).", "HSE06-D3(BJ) single point in our DFT code, with a search for lower electronic states (129 atoms): 1,904 s on 16 vCPUs (Intel Xeon).", "rev-vdW-DF2 single points on 3 structures in our DFT code, with a search for lower electronic states (129 atoms): 1,351 s on 16 vCPUs (Intel Xeon).", "RPBE single points on 3 structures in our DFT code, with a search for lower electronic states (129 atoms): 552 s on 16 vCPUs (Intel Xeon).", "HSE06-D3(BJ) single points on 3 structures in our DFT code, with a search for lower electronic states (129 atoms): 2,966 s on 32 vCPUs (AMD EPYC).", "r²SCAN+rVV10 force constants by finite differences in our DFT code, 4 runs (124 to 129 atoms): 1,143 to 2,629 s each on 16 vCPUs (AMD EPYC, AMD EPYC 9R45, Intel Xeon).", "r²SCAN+rVV10 force constants by finite differences in our DFT code (5 atoms): 204 s on 8 vCPUs (Intel Xeon)."]}